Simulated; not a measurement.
{"formula": "Ni2Zn2Ga", "space_group": "C2/m", "property": "orbital make-up of the electronic states", "method": {"name": "r²SCAN, with Löwdin's projections of the states", "program": "our DFT code", "known_error": "In our tests on 61 crystals, our DFT code and VASP agreed within 0.05 eV on a centre and 1 point on a share nine times in ten, but another choice of orbitals often changes a share by 10 to 60% of itself, and typically moves a centre by 0.1 eV, or by 0.3 for an early metal's d and 0.7 for a metal's p."}, "notes": ["Our DFT code projects the states on free atoms' orbitals, made orthogonal by Löwdin's method, and our own script averages over energy, so counts and shares are approximate.", "A shell's centre is the mean energy of the middle 80% of its filled states, over all its element's atoms, and its marks are the means around their 10% and 90% points. Its count includes its share of the bonds, so a formally empty shell has one too.", "In our tests against measurement (in arXiv:1505.05245 and arXiv:2007.11150), r²SCAN put the d states of Zn and Cd 1.6 to 3.2 eV too high.", "Energies are from the Fermi level, and states are counted down to −12 eV, or −17 for Zn 3d, Ga 4s and Ga 4p. A shell may have gaps between its marks, so its centre is a mean and needn't be a level. Weight in a distant band can pull a mark far out, and the centre too.", "Densities of states are of both spins, and are converged to about 5%, except beside narrow peaks and in dips. Those at the Fermi level are averaged over about 0.1 eV, so beside a steep edge they take in its tail.", "The rest of the states lies in shells that aren't named, such as most elements' outer s, or in no orbital, as between the atoms. Most metals' empty p shells aren't projected on, so their neighbours' counts and shares take in part of that weight."], "values": {"filled_shells": {"Ni 3d": {"electrons_per_atom": 9.0, "centre_eV": -1.92, "lower_mark_eV": -3.5, "upper_mark_eV": -1.0}, "Zn 3d": {"electrons_per_atom": 10.0, "centre_eV": -7.79, "lower_mark_eV": -8.3, "upper_mark_eV": -7.1}, "Ga 4s": {"electrons_per_atom": 1.4, "centre_eV": -7.52, "lower_mark_eV": -10.3, "upper_mark_eV": -2.6}, "Ga 4p": {"electrons_per_atom": 3.0, "centre_eV": -4.48, "lower_mark_eV": -8.3, "upper_mark_eV": -1.2}}, "states_at_the_fermi_level_per_eV_per_atom": 0.28, "mean_states_per_eV_per_atom_in_ranges_from_the_fermi_level": {"−1.5 to 0 eV": 0.91, "−0.3 to 0 eV": 0.3, "0 to 0.3 eV": 0.32, "0 to 1.5 eV": 0.27}, "shares_at_the_fermi_level_percent": {"Ni 3d": 54, "Ga 4p": 22, "Ga 4s": 3, "Zn 3d": 1, "the rest": 20}, "states_at_the_fermi_level_per_eV_per_atom_of_its_element": {"Ni 3d": 0.38, "Zn 3d": 0.008, "Ga 4s": 0.044, "Ga 4p": 0.31}}, "structure": {"cell": {"a": 7.348, "b": 3.837, "c": 5.262, "beta": 124.58}, "sites": [["Ni", "4i", 0.4033, 0, 0.1923], ["Zn", "4i", 0.1994, 0, 0.6148], ["Ga", "2a", 0, 0, 0]], "relaxed_in": "r²SCAN", "starting_structure": "a calculated one from the Alexandria database"}, "ground_state": {"method": "r²SCAN", "program": "our DFT code", "energy_above_hull_meV_per_atom": 63, "magnetic_order": "none"}, "notes_on_the_results": {"notes": ["Within 1.5 eV of the Fermi level the density of states, per eV and atom and averaged over about 0.1 eV, is highest (2.01) at the lower end of that range. Within 1.5 eV of the Fermi level it is lowest (0.18) at the upper end of that range."]}, "run_times": {"this_property": ["Our DFT code, r²SCAN single point with density of states (5 atoms, 11×11×11 k-mesh, 20×20×20 k-mesh for the density of states): 31 s on 16 vCPUs (AMD EPYC)."]}}